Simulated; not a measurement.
{"formula": "LiIr3", "space_group": "Imm2", "property": "optical response and colour of a metal", "method": {"name": "r²SCAN", "program": "dft", "known_error": "In our tests on 21 metals, its reflectance near 633 nm missed the measured one by 4 percentage points in the median, but by 19 to 28 in copper, TiN and AuAl₂, and in an earlier test by 38 in VN."}, "notes": ["The spectrum is that of independent particles, without local fields or spin–orbit coupling. The free electrons' damping isn't calculated, but taken as 0.1 eV. The transitions between bands are smeared by 0.1 eV, and their lifetimes, which would smooth peaks and dips, are left out.", "A reflectance is a flat surface's at normal incidence, and the colour is that of its mirror reflection in daylight. They and ε are means over polarisations. The film is free-standing and has that mean ε, and the sunlight is AM1.5G. The sphere is far smaller than the wavelength, and a value for a range is a mean over photon energy.", "The lowest plasmon is taken as the first energy at which ε₁ rises through zero with an ε₂ under 2, or under 5 if that zero is sharp."], "values": {"unscreened_plasma_energy_of_free_electrons_eV": 6.23, "least_unscreened_plasma_energy_over_polarisations_eV": 4.78, "polarisation_of_plasmon_and_onset": "along a", "lowest_plasmon_eV": null, "interband_onset_eV": null, "reflectance_percent": {"450 nm": 68, "550 nm": 64, "633 nm": 66, "650 nm": 66}, "permittivity_at_633_nm": {"ε1": -5.0, "ε2": 36}, "interband_ε2": {"0.5 eV": 78, "0.75 eV": 63, "1 eV": 43, "1.25 eV": 40, "1.5 eV": 40, "2 eV": 35, "3 eV": 23, "5 eV": 7.6}, "plasmonic_quality_−ε1/ε2_at_633_nm": 0.14, "colour_CIELAB": {"L*": 84, "a*": 1, "b*": -2, "C*": 2}, "sunlight_absorbed_by_an_opaque_piece_percent": 31, "daylight_through_a_10_nm_film_percent": 11, "width_of_hyperbolic_range_eV": 0.0, "absorption_of_a_small_sphere_in_water_um2_per_um3": {"400 to 700 nm": 8.1, "700 to 1350 nm": 3.1}, "mean_interband_ε2_from_800_to_2500_nm": 50}, "structure": {"cell": {"a": 2.676, "b": 8.703, "c": 4.67}, "sites": [["Li", "2a", 0, 0, 0], ["Ir", "2b", 0, 0.5, 0.0165], ["Ir", "4d", 0, 0.2403, 0.3246]], "relaxed_in": "r²SCAN", "starting_structure": "a measured one from the Crystallography Open Database"}, "ground_state": {"method": "r²SCAN", "program": "dft", "energy_above_hull_meV_per_atom": 0, "magnetic_order": "none"}, "notes_on_the_results": {"notes": ["The free electrons' plasma energy is 6.23 eV (7.8 along a, 4.8 along b and 5.7 along c). The plasmon is given for light polarised along a, where the crystal conducts best. That polarisation's ε₁ first rises through zero at 12.12 eV, but with an ε₂ of 2.3 that is too damped to count as a plasmon. With such a loss a zero counts only if its width is under a fifth of its energy, and this one's width is 6.68 eV. That polarisation has no plasmon up to 24 eV.", "For light polarised along a, the ε₂ of the transitions between bands is already over 1 at 0.3 eV, the lowest energy that is looked at, so no onset is given.", "At 633 nm, by axis, ε is −15 + 32i along a, 1.4 + 45i along b and −1.7 + 31i along c. Depending on the polarisation, it reflects 70% along a, 65% along b and 62% along c, a contrast of 9 points by the unrounded values.", "The absorption of a small sphere of it in water has no strong, clear peak between 0.5 and 5 eV, but rises to 64 μm² per μm³ by 5 eV. The sphere's plasmon needs ε₁ near −3.5 and a small ε₂.", "From 0.84 eV to 2.28 eV, ε₁ is negative for one polarisation and positive for another. But to count as hyperbolic it has to be larger in size than ε₂ in both, and no such range is 0.05 eV wide. Within that stretch it comes nearest at 1.16 eV, where ε is −35 + 44i along a, 18 + 45i along b and −11 + 39i along c."]}, "run_times": {"this_property": ["r²SCAN single point with independent-particle optics (4 atoms, 1,080 k-points, 33 empty bands): 6.1 min on 4 vCPUs (AMD EPYC)."]}}